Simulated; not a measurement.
{"formula": "Sr2NiSbO6", "space_group": "I4/m", "property": "effective masses", "method": {"name": "r²SCAN+U without spin–orbit coupling or phonons, as the bare bands' conductivity masses, averaged over each edge's carriers at 300 K", "program": "The DFT code and BoltzTraP2 26.3.1", "known_error": "We have no test on magnets, whose masses depend strongly on the functional and the U."}, "notes": ["A carrier's mass is the harmonic mean over directions.", "The distance to the next band is the least at one k-point, among the states within 0.1 eV of the edge.", "A density-of-states mass is that of one band with both spins which would hold as many carriers.", "The moments are held in their order, which a real crystal may have lost at 300 K. Another order, even of nearly the same energy, can halve or double a heavy mass.", "These masses can depend strongly on the U, and with the same U two codes differed by a quarter in one of our tests. Real carriers in such a crystal may hop as small polarons, which are left out.", "Coordinates of k are in the reciprocal axes of the conventional cell.", "The remaining notes are on the crystal's structure and ground state.", "In our tests on oxides, the gap in r²SCAN with a U missed measured ones by 0.5 eV on average, and was about as often too wide as too narrow.", "r²SCAN+U can choose the wrong magnetic order, or give one to a crystal that really has none."], "caution": "Some of these results are doubtful; see the notes after them.", "values": {"electron_mass_mₑ": 2.3, "electron_masses_by_direction_mₑ": {"in the ab plane": 3.8, "along c": 1.3}, "electron_density_of_states_mass_mₑ": 5.2, "effective_density_of_conduction_states_at_300_K_per_cm3": 3e+20, "conduction_bottom_at": "zone-boundary point k = (0.5, 0.5, 0.5)", "distance_to_the_next_conduction_band_of_its_spin_eV": 4.89, "distance_to_the_conduction_bottom_of_the_other_spin_eV": 1.35, "hole_mass_mₑ": 0.96, "hole_masses_by_direction_mₑ": {"in the ab plane": 1.7, "along c": 0.51}, "hole_density_of_states_mass_mₑ": 0.76, "effective_density_of_valence_states_at_300_K_per_cm3": 1.6e+19, "valence_top_at": "Γ", "distance_to_the_next_valence_band_of_its_spin_eV": 0.13, "distance_to_the_valence_top_of_the_other_spin_eV": 0.23}, "structure": {"cell": {"a": 5.434, "c": 8.236}, "sites": [["Sr", "4d", 0, 0.5, 0.25], ["Ni", "2a", 0, 0, 0], ["Sb", "2b", 0, 0, 0.5], ["O", "4e", 0, 0, 0.2621], ["O", "8h", 0.1995, 0.2904, 0]], "relaxed_in": "r²SCAN+U (U = 2.4 eV on Ni)", "starting_structure": "a calculated one from the Alexandria database"}, "ground_state": {"method": "r²SCAN+U", "program": "dft", "energy_above_hull_meV_per_atom": 37, "magnetic_order": "ferromagnetic"}, "notes_on_the_results": {"notes": ["The gap of these bands, 0.34 eV, is well under HSE06's, 1.29, but HSE06 can overstate the gaps of such compounds, so either may be the nearer.", "The real crystal may be a metal, without these band edges.", "The remaining notes are on the crystal's structure and ground state.", "The gap depends on the magnetic order: on the k-points of the final runs in r²SCAN+U, an order with opposed spins at +10.1 meV per Ni has a gap about 0.3 eV wider than the given order's."]}, "run_times": {"this_property": ["r²SCAN+U single point with band energies, 7 runs (10 atoms, 8×8×8 k-mesh, spin-polarised): from 9 s (bands at 69 k-points) to 21 s (bands at 320 k-points) on 16 vCPUs, summing to 1.9 min.", "BoltzTraP2, band interpolation and Boltzmann transport (10 atoms, 6 bands, 656 irreducible k-points): 28 s on 4 vCPUs (AMD EPYC).", "Together these used 33 vCPU-minutes."]}}